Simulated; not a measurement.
{"series": "N in place of Si at the dislocations of Si", "what_changes": "the dislocation", "about": "These values are gathered from the members' own records, and the series may have further members that aren't given here. A pair of members is compared in the methods that have both. The methods disagree on it if two put it in opposite orders, each by more than any stated margin, and it's otherwise too close to tell if one is within that margin. Signs are counted likewise. A percentage is null where the mean size is within the margin. Agreement between methods doesn't show that they're right.", "quantities": [{"quantity": "the binding energy at the best place found, with the Fermi level at mid-gap unless a note says otherwise, in eV (positive for attraction)", "methods_and_checks": ["Plane-wave PAW DFT, on periodic arrays of dislocations 1 to 4 nm apart. r²SCAN relaxed the structures, and the other methods are single points. This kind of calculation missed its small check against measurements. In Si, r²SCAN binds neutral O 44% and neutral B 90% more strongly than measured, and neutral Au 53% more weakly, though measurements average over sites. A weaker check of sites, mostly against images of nitride alloys, passed with 9 of 10: in eight cases in GaN, AlN and diamond (four from one experiment) r²SCAN puts the solute on the observed side of the core, as its size alone would, and in GaN it picks the dislocation that gathers more Al, but not the one that gathers more Mg. Binding energies in other hosts, and the charge levels, are unchecked."], "members": [{"member": "30° Shockley partial", "r²SCAN": 1.27, "HSE06": 1.27, "dielectric-dependent r²SCAN hybrid": 1.3}, {"member": "90° Shockley partial (double period)", "r²SCAN": 1.23, "HSE06": 1.27, "dielectric-dependent r²SCAN hybrid": 1.27}, {"member": "90° Shockley partial (single period)", "note": "Its record lists doubts.", "r²SCAN": 1.32, "HSE06": 1.33, "dielectric-dependent r²SCAN hybrid": 1.34}, {"member": "Frank partial of interstitial type", "r²SCAN": 2.43, "HSE06": 2.47, "dielectric-dependent r²SCAN hybrid": 2.49}, {"member": "Frank partial of vacancy type", "r²SCAN": 2.55, "HSE06": 2.57, "dielectric-dependent r²SCAN hybrid": 2.61}, {"member": "perfect 60° dislocation (glide set)", "note": "In r²SCAN the clean cell would itself take up charge at that Fermi level, so the neutral line isn't the true reference there.", "r²SCAN": 2.13, "HSE06": 2.18, "dielectric-dependent r²SCAN hybrid": 2.2}, {"member": "Lomer edge dislocation", "note": "Its charge is +1 at the core and 0 in the perfect crystal. Its record lists doubts.", "r²SCAN": 2.24, "HSE06": 2.44, "dielectric-dependent r²SCAN hybrid": 2.29}, {"member": "perfect screw dislocation (glide set)", "note": "Its record lists doubts.", "r²SCAN": 1.54, "HSE06": 1.59, "dielectric-dependent r²SCAN hybrid": 1.59}], "agreement": {"margin": 0.03, "all methods": {"on_each_member's_sign": {"agree": 8, "disagree": 0}, "on_each_pair's_order": {"agree": 26, "disagree": 0, "too_close_to_tell": 2}}, "HSE06 against r²SCAN": {"on_each_member's_sign": {"agree": 8, "disagree": 0}, "on_each_pair's_order": {"agree": 26, "disagree": 0, "too_close_to_tell": 2}, "mean_difference": 0.0513, "mean_absolute_difference_as_percent_of_the_mean_size": 2.8, "mean_absolute_difference_in_changes_between_members_as_percent_of_their_mean_size": 9.2}, "dielectric-dependent r²SCAN hybrid against r²SCAN": {"on_each_member's_sign": {"agree": 8, "disagree": 0}, "on_each_pair's_order": {"agree": 27, "disagree": 0, "too_close_to_tell": 1}, "mean_difference": 0.0475, "mean_absolute_difference_as_percent_of_the_mean_size": 2.6, "mean_absolute_difference_in_changes_between_members_as_percent_of_their_mean_size": 3.0}}}]}